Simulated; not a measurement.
{"formula": "Sc6Zn5Sn", "space_group": "Cmmm", "property": "surface energy and work function", "of": {"face": "(1 0 0)", "termination": "Sc6Zn5Sn, with Sc6Zn5Sn at 2.38 Å beneath it as cut"}, "method": {"name": "r²SCAN on a slab", "program": "dft", "known_error": "In our r²SCAN tests, work functions were 0.2 eV too low on average and up to 0.7 (37 faces of 16 crystals), and five elements' mean surface energies within 21% of measurement; compounds' are untested."}, "notes": ["The surface stress is rough: in our test on one face of a metal, it went from 0.8 to 1.9 N/m with the mesh and the thickness.", "The cut breaks 20.7 Sc–Zn (2.88 to 2.95 Å), 12.4 Sc–Sc (3.28 to 3.42 Å), 4.1 Sc–Sn (2.96 Å), 4.1 Zn–Sn (3.44 Å) and 2.1 Zn–Zn (3.24 Å) bonds per nm², for the two new faces together.", "The slab is bare and stoichiometric. A learned potential (PET-OMat) chose its cut and starting positions, from which r²SCAN relaxed it. A reconstruction may have been missed, and no other thickness was tried.", "The values leave out spin–orbit coupling."], "values": {"surface_energy_J_per_m2": 1.33, "work_function_eV": 3.92, "tensile_surface_stress_averaged_over_directions_N_per_m": 1.4, "outer_atoms_move_out_from_slab_middle_A": {"Sc": {"least": -0.07, "greatest": 0.13}, "Zn": -0.11, "Sn": 0.39}}, "structure": {"cell": {"a": 4.759, "b": 14.321, "c": 6.74}, "sites": [["Sc", "4k", 0, 0, 0.2396], ["Sc", "8n", 0, 0.3288, 0.2421], ["Zn", "2b", 0.5, 0, 0], ["Zn", "4i", 0, 0.1644, 0], ["Zn", "4j", 0, 0.1733, 0.5], ["Sn", "2c", 0.5, 0, 0.5]], "relaxed_in": "r²SCAN", "starting_structure": "a calculated one from the Alexandria database", "slab": {"atoms": 60, "thickness_A": 11.9, "surface_cell": {"a": 6.74, "b": 14.32, "gamma": 90.0}}}, "ground_state": {"method": "r²SCAN", "program": "dft", "energy_above_hull_meV_per_atom": 33, "magnetic_order": "none"}, "run_times": {"this_property": ["The learned potential PET-OMat, first guess at the structure, which DFT may not use (12 atoms): 10 s on 4 vCPUs (AMD EPYC).", "The learned potential PET-OMat, screening and relaxations of candidate slabs, 3 runs (at most 112 atoms): from 22 s (1 face) to 4.3 min (14 faces) on 16 vCPUs (AMD EPYC), summing to 5.5 min.", "r²SCAN relaxation in a fixed cell, 3 runs (cell with vacuum, 4 steps): from 57 s (60 atoms, 18 k-points) to 86 s (24 atoms, 48 k-points) on 16 vCPUs (Intel Xeon), summing to 3.4 min.", "r²SCAN single point, 6 runs: from 17 s (12 atoms, 1,080 k-points) to 2.4 min (12 atoms, 1,008 k-points) on 16 vCPUs, summing to 6.0 min.", "Together these used 4.0 vCPU-hours.", "These runs were for 3 cuts of its faces together."]}}